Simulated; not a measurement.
{"formula": "FeNi", "space_group": "P4/nmm", "property": "magnetic ground state among collinear orders", "method": {"name": "r²SCAN", "program": "dft", "known_error": "On metals of V to Ni other than oxides and halides in our tests, it told rightly whether a magnet has a net moment or is an antiferromagnet in 82 of 96, made strong magnets' net moments 14% too large on average, and gave moments to 13 of 22 that have no magnetic order. Its competing phases and elements may have used any of our builds. Put on one zero, their energies agreed within 0.13 meV per atom in nine of ten, but about one magnetic run in fifty ended in another state."}, "notes": ["The moments are spins alone, and a site's is that within a sphere whose radius is about 0.4 of its atom's shortest bond.", "Moments that are too large can reverse the polarisation's sign, as they do in iron.", "r²SCAN puts the magnetic metals Cr, Fe and Co too low in energy beside many of their compounds, so one that has been made can seem unstable, most of all where that element is among its competing phases.", "In our tests r²SCAN made most magnetic metals' net moments too large, a few by over half. A weak moment can be several times too large, and even a large one may not be real."], "caution": "Some of these results are doubtful; see the notes after them.", "values": {"magnetic_order": "ferromagnetic", "kind_of_order_is_decided_in_this_method": true, "net_moment_μB_per_formula_unit": 3.42, "magnetisation_T": 1.79, "site_moments_μB": {"Fe": 2.89, "Ni": 0.71}, "spin_polarisation_at_fermi_level_percent": -66, "list_of_orders": [{"order": "parallel spins", "energy_meV_per_magnetic_atom": 0}, {"order": "spins opposed in none of the Fe–Fe pairs at 2.48 Å, none at 2.62 Å and half at 5.61 Å", "energy_meV_per_magnetic_atom": 36}, {"order": "spins opposed in none of the Fe–Fe pairs at 2.48 Å, all at 2.62 Å and half at 5.61 Å", "energy_meV_per_magnetic_atom": 84}, {"order": "spins opposed in 1/4 of the Fe–Fe pairs at 2.48 Å, 1/4 at 2.62 Å and half at 5.61 Å", "energy_meV_per_magnetic_atom": 117}, {"order": "spins opposed in all of the Fe–Fe pairs at 2.48 Å, half at 2.62 Å and half at 5.61 Å", "energy_meV_per_magnetic_atom": 243}]}, "measured": ["Measured on Fe0.5Ni0.5 (alloy, Fm-3m): ordered moment 2.6 μB (for Fe, neutron diffraction and magnetometry).", "Measured on Fe0.5Ni0.5 (alloy, Fm-3m): ordered moment 0.67 μB (for Ni, neutron diffraction and magnetometry).", "Measured on FeNi (alloy, Fm-3m): ordered moment 2.6 μB (for Fe, neutron diffuse scattering).", "Measured on FeNi (alloy, Fm-3m): ordered moment 0.6 μB (for Ni, neutron diffuse scattering).", "Measured on Fe50Ni50 (Fm-3m): saturation magnetisation 1.6 T (300 K, saturation flux density, quasi-static).", "Measured on Ni50Fe50 (fcc, Fm-3m): saturation magnetisation 1.6 T.", "Measured on Fe0.5Ni0.5 (alloy, Fm-3m): saturation moment per atom 1.65 μB (magnetisation).", "Measured on Fe0.5Ni0.5 (alloy, Fm-3m): saturation moment per atom 1.56 μB (single crystal, 300 K, disordered, volume magnetization).", "Measured on Fe0.5Ni0.5 (alloy, Fm-3m): saturation moment per atom 1.69 μB (experimental value quoted from Swartzendruber et al.)."], "structure": {"origin_choice": 2, "cell": {"a": 2.48, "c": 7.272}, "sites": [["Fe", "2c", 0.25, 0.25, 0.1341], ["Ni", "2c", 0.25, 0.25, 0.6189]], "relaxed_in": "r²SCAN", "starting_structure": "a calculated one from the Alexandria database"}, "ground_state": {"method": "r²SCAN", "program": "dft", "energy_above_hull_meV_per_atom": 71}, "notes_on_the_results": {"notes": ["By their coarse meshes of k-points, the list's energies can be several meV off.", "The polarisation is averaged over about 0.1 eV, and is negative since it favours the minority spin.", "The crystal lies 71 meV per atom above another structure of this formula, a measured one (COD 9010017) in space group P4/mmm.", "This is the lowest state found from 14 collinear starts. The list's distances and energies, per Fe or Ni atom, are from rougher runs with fewer k-points, on the structure relaxed from parallel spins. With the two compared states relaxed and with the full k-points, the best other state lies 36 meV per Fe or Ni atom higher. The list leaves out further states, from +121 up."]}}